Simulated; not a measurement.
{"material": "amorphous Al₇₁Hf₂₉ oxynitride with 6% N", "family": "amorphous high-κ oxides", "design": {"base": "Al", "second": "Hf", "second_percent": 29, "third": null, "third_percent": 0, "fourth": null, "fourth_percent": 0, "nitrogen": 6}, "nominal_atomic_percent": {"Al": 27.34, "Hf": 11.17, "N": 3.69, "O": 57.81}, "method": "One cell of this glass, which learned potentials quenched from the melt and DFT then relaxed. One cell's values scatter about the glass's. Springs kept the hot anions from pairing. So fast a quench leaves more disorder than a real glass has, and the composition may really crystallise or unmix. VASP then calculated the cells in r²SCAN+rVV10 at one k-point, without spin. A cell counts as relaxed if no force is over 0.15 eV/Å. A learned potential proposes how the ions follow a strain or a field, and directions in which it slides are pinned. That can leave one cell's modulus a fifth too high. The moduli are Voigt's averages, an upper bound. Neighbours are counted within 1.32 times the cation's usual distance to its three nearest anions, and their means are over the cations. The mean bond length averages each kind of bond's median. The formation energy is from the elements' crystals and molecules, whose runs had their own cutoff and k-meshes, with no correction. The electrons' responses are plain r²SCAN's. The spectrum is of independent electrons on a finer mesh, with the empty bands raised by HSE06's shift. Tauc's line is fitted where α is 30,000 to 200,000 per cm, and no gap is given where it ends well below the cells' lowest transitions. The index is at 633 nm, from ε∞ in a finite field, with that spectrum's dispersion.", "check_against_measurements": {"summary": "Against measurements on dense films and bulk glasses of oxides and oxynitrides, this method's mean error, and its root-mean-square error in a change, were: density 1% low and 5% (45 cases); Young's modulus 18% low and 21% (29 cases); index 1% high and 3% (34 cases); dielectric constant κ 3% low and 37% (76 cases); Tauc gap 13% low and 23% (31 cases, and 1 with no value). Over amorphous materials of all sorts, they were 1% high and 2% for 50 bond lengths, and 1% high and 13% for 53 coordination numbers. No formation energy or thermal conductivity was compared.", "properties": {"density": {"bar": "met", "least_change_taken_as_resolved": "12%"}, "Young's modulus": {"bar": "missed, with an error in a change of 21% (23% among films), against a bar of 11% and 64% for predicting no change", "least_change_taken_as_resolved": "26%"}, "refractive index": {"bar": "missed, with an error in a change of 4.1% among films, against a bar of 3.5% and 19% for predicting no change", "least_change_taken_as_resolved": "7%"}, "dielectric constant κ": {"bar": "missed, with an error in a change of 37% (45% among films), against a bar of 15% and 90% for predicting no change", "least_change_taken_as_resolved": "57%"}, "Tauc gap": {"bar": "missed, with an error in a change of 23%, against a bar of 9% and 39% for predicting no change", "least_change_taken_as_resolved": "26%"}, "mean bond length": {"bar": "missed, with an error in a change of 2.7% among films, against a bar of 2% and 22% for predicting no change", "least_change_taken_as_resolved": "4%"}, "mean coordination number": {"bar": "missed, with an error in a change of 13% (15% among films), against a bar of 10% and 69% for predicting no change", "least_change_taken_as_resolved": "17%"}}}, "atoms_in_the_cell": {"Al": 28, "Hf": 12, "N": 4, "O": 60}, "density_g_per_cm3": 5.761, "youngs_modulus_gpa": 162.097, "mean_coordination": 5.35, "mean_bond_length_angstrom": 1.944, "formation_energy_ev_per_atom": -3.234, "bulk_modulus_gpa": 144.536, "shear_modulus_gpa": 61.724, "failures": [], "structure_from_the_learned_potential": {"cubic_cell_side_angstrom": 10.437, "positions_angstrom": {"Al": [[6.898, 1.393, 1.204], [6.41, 6.554, 3.188], [3.903, 6.629, 1.221], [4.351, 6.184, 4.651], [6.262, 4.287, 5.699], [6.774, 7.239, 6.589], [0.296, 8.661, 3.914], [9.287, 2.968, 1.411], [0.841, 0.643, 1.6], [9.183, 6.318, 5.415], [1.279, 9.975, 9.134], [0.846, 4.668, 6.811], [4.979, 3.701, 2.891], [1.425, 4.76, 1.084], [6.748, 9.951, 9.505], [3.011, 0.119, 4.572], [4.05, 10.311, 7.542], [4.858, 7.745, 8.888], [5.613, 2.235, 8.364], [6.491, 4.121, 0.361], [7.419, 1.883, 3.791], [2.623, 5.929, 8.889], [9.313, 3.528, 4.755], [9.515, 8.13, 8.191], [8.453, 4.913, 8.052], [3.712, 3.271, 0.006], [1.358, 5.926, 4.133], [0.755, 2.799, 9.188]], "Hf": [[3.547, 3.443, 6.777], [0.716, 0.904, 6.573], [1.228, 8.038, 0.926], [8.357, 9.772, 6.098], [7.364, 6.706, 10.124], [8.854, 1.301, 8.887], [3.927, 10.405, 1.347], [1.933, 7.984, 6.508], [9.068, 5.889, 2.323], [8.25, 9.261, 1.798], [1.918, 2.896, 3.987], [5.714, 9.398, 4.457]], "N": [[4.267, 10.292, 3.309], [7.198, 5.567, 1.519], [0.504, 1.061, 8.638], [2.183, 6.217, 0.29]], "O": [[8.591, 7.6, 6.538], [1.702, 1.162, 3.02], [9.121, 1.095, 6.779], [6.855, 1.074, 8.483], [5.603, 3.097, 6.863], [8.189, 0.312, 0.13], [1.478, 3.229, 7.585], [0.103, 9.181, 6.977], [7.762, 2.819, 0.549], [7.814, 0.619, 2.523], [9.572, 4.814, 6.504], [2.77, 6.94, 4.92], [4.493, 4.403, 1.282], [5.036, 9.499, 8.785], [0.798, 7.18, 2.828], [8.084, 6.487, 3.998], [5.716, 0.285, 0.528], [6.384, 7.234, 8.294], [2.373, 9.771, 7.759], [1.827, 10.163, 0.391], [10.384, 1.837, 0.711], [3.859, 3.09, 4.087], [1.87, 4.622, 2.8], [10.094, 4.539, 1.184], [0.373, 7.152, 5.246], [3.386, 7.339, 8.059], [5.836, 4.876, 3.971], [4.55, 6.606, 2.865], [6.992, 0.503, 4.884], [10.059, 5.059, 4.093], [9.463, 3.348, 8.777], [9.226, 7.45, 1.124], [7.099, 8.594, 0.198], [3.206, 8.358, 1.262], [2.542, 1.567, 5.638], [0.043, 9.548, 2.139], [0.435, 8.452, 9.472], [6.161, 2.441, 2.564], [3.548, 4.41, 8.634], [4.008, 1.583, 7.978], [0.206, 2.443, 5.192], [1.888, 4.534, 5.406], [8.357, 9.506, 8.372], [4.048, 9.716, 5.869], [3.446, 1.81, 0.966], [6.545, 9.043, 6.365], [5.721, 7.25, 5.024], [7.607, 3.188, 5.09], [5.407, 2.955, 9.929], [7.26, 5.45, 6.595], [8.998, 6.506, 8.843], [8.973, 2.821, 3.114], [6.733, 8.415, 2.881], [4.473, 5.053, 6.012], [1.866, 3.531, 10.349], [7.168, 4.792, 9.298], [5.067, 6.811, 10.358], [9.136, 9.238, 4.309], [1.546, 9.547, 4.902], [1.315, 6.153, 7.635]]}}, "structure_relaxed_by_dft": {"cubic_cell_side_angstrom": 10.409, "positions_angstrom": {"Al": [[6.873, 1.407, 1.213], [6.397, 6.526, 3.169], [3.875, 6.69, 1.224], [4.343, 6.144, 4.637], [6.25, 4.279, 5.687], [6.75, 7.219, 6.566], [0.274, 8.639, 3.904], [9.251, 2.992, 1.411], [0.845, 0.662, 1.584], [9.151, 6.289, 5.422], [1.282, 9.935, 9.106], [0.844, 4.62, 6.83], [4.976, 3.684, 2.893], [1.425, 4.771, 1.087], [6.724, 9.925, 9.48], [2.978, 0.123, 4.526], [4.047, 10.253, 7.496], [4.855, 7.717, 8.865], [5.599, 2.209, 8.311], [6.414, 4.131, 0.371], [7.409, 1.872, 3.799], [2.628, 5.909, 8.865], [9.298, 3.514, 4.765], [9.502, 8.096, 8.155], [8.428, 4.882, 8.049], [3.715, 3.275, 10.368], [1.353, 5.91, 4.14], [0.74, 2.772, 9.22]], "Hf": [[3.539, 3.401, 6.722], [0.741, 0.927, 6.586], [1.188, 8.035, 0.916], [8.327, 9.749, 6.086], [7.368, 6.697, 10.101], [8.827, 1.286, 8.856], [3.912, 10.396, 1.339], [1.944, 7.978, 6.474], [9.062, 5.907, 2.339], [8.223, 9.25, 1.802], [1.899, 2.899, 3.964], [5.696, 9.362, 4.441]], "N": [[4.275, 10.298, 3.297], [7.19, 5.578, 1.526], [0.486, 1.039, 8.65], [2.191, 6.227, 0.296]], "O": [[8.564, 7.591, 6.52], [1.724, 1.144, 3.01], [9.119, 1.099, 6.752], [6.838, 1.046, 8.426], [5.596, 3.068, 6.815], [8.173, 0.323, 0.136], [1.46, 3.148, 7.571], [0.108, 9.149, 6.954], [7.719, 2.845, 0.58], [7.8, 0.624, 2.524], [9.549, 4.771, 6.488], [2.763, 6.904, 4.899], [4.575, 4.343, 1.252], [5.014, 9.469, 8.77], [0.758, 7.159, 2.824], [8.064, 6.474, 4.004], [5.701, 0.299, 0.528], [6.382, 7.218, 8.273], [2.357, 9.765, 7.722], [1.812, 10.132, 0.384], [10.378, 1.884, 0.7], [3.843, 3.117, 4.098], [1.883, 4.634, 2.797], [10.07, 4.556, 1.194], [0.369, 7.129, 5.244], [3.38, 7.326, 8.028], [5.83, 4.861, 3.965], [4.531, 6.566, 2.849], [6.973, 0.499, 4.886], [10.042, 5.037, 4.086], [9.428, 3.347, 8.772], [9.22, 7.457, 1.099], [7.059, 8.579, 0.207], [3.178, 8.375, 1.299], [2.554, 1.568, 5.602], [0.05, 9.541, 2.136], [0.444, 8.411, 9.433], [6.138, 2.413, 2.594], [3.54, 4.377, 8.61], [4.001, 1.556, 7.908], [0.221, 2.425, 5.168], [1.883, 4.504, 5.417], [8.345, 9.475, 8.356], [3.991, 9.622, 5.83], [3.407, 1.817, 0.915], [6.504, 9.022, 6.361], [5.705, 7.226, 5.006], [7.592, 3.179, 5.086], [5.402, 2.921, 9.866], [7.258, 5.442, 6.57], [8.995, 6.472, 8.811], [8.966, 2.813, 3.114], [6.695, 8.388, 2.869], [4.477, 5.037, 6.011], [1.867, 3.562, 10.318], [7.125, 4.792, 9.28], [5.043, 6.792, 10.337], [9.076, 9.192, 4.275], [1.524, 9.521, 4.871], [1.31, 6.113, 7.634]]}}, "run_times": ["melt and quench on the learned potential PET-MAD-S 1.6 (with VASP's single points, to correct its pressure), 6 runs (96 to 104 atoms): 6,558 to 10,088 s each on 4 vCPUs (AMD EPYC).", "r²SCAN+rVV10 relaxation in VASP, 6 runs (96 to 104 atoms): 279 to 640 s each on 16 vCPUs (AMD EPYC, Intel Xeon).", "r²SCAN response to a field in VASP, 4 runs (96 to 101 atoms): 527 to 1,428 s each on 16 vCPUs (AMD EPYC, Intel Xeon).", "r²SCAN+rVV10 force constants in VASP, 4 runs (96 to 101 atoms): 457 to 992 s each on 16 vCPUs (AMD EPYC, Intel Xeon).", "r²SCAN+rVV10 elastic constants in VASP, 6 runs (96 to 104 atoms): 709 to 1,191 s each on 16 vCPUs (AMD EPYC).", "HSE06 levels in VASP, 4 runs (96 to 101 atoms): 115 to 229 s each on 16 vCPUs (AMD EPYC, Intel Xeon).", "r²SCAN optical spectrum in VASP, 4 runs (96 to 101 atoms): 406 to 603 s each on 16 vCPUs (AMD EPYC, Intel Xeon)."]}